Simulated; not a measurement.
{"formula": "Mn(NH2)2F2", "space_group": "C2/m", "property": "Bader charges", "method": {"name": "r²SCAN+rVV10, with Bader's analysis of the density", "program": "our DFT code", "known_error": "In our tests on over 100 crystals, our DFT code's and VASP's mean charges of an element differed by 0.01 e in the median, and by about 0.3 e at most, in perchlorates, where our DFT code's match a calculation with all the electrons."}, "notes": ["A Bader charge is not an oxidation state: in a salt it's usually smaller, and in an alloy it also counts how the atoms share the space.", "Our own script averages the atoms' charges, and gives any maximum of the density on a bond between two like atoms of a non-metal or metalloid to those atoms.", "The remaining notes are on the crystal's structure and ground state.", "Without a U, the gap in r²SCAN+rVV10 of a compound with moments on an open d shell can be several times too narrow.", "r²SCAN+rVV10 can choose the wrong magnetic order, or give one to a crystal that really has none."], "caution": "The crystal's structure or ground state is in some doubt; see the notes after the results.", "values": {"mean_charges_e": {"Mn": 1.96, "N": -1.21, "H": 0.46, "F": -0.68}, "mean_basin_volumes_Å3": {"Mn": 6.8, "N": 13.0, "H": 2.9, "F": 13.5}}, "structure": {"cell": {"a": 10.328, "b": 2.934, "c": 4.898, "beta": 106.12}, "sites": [["Mn", "2a", 0, 0, 0], ["N", "4i", 0.393, 0, 0.7737], ["H", "4i", 0.2957, 0, 0.7849], ["H", "4i", 0.3953, 0, 0.567], ["F", "4i", 0.1107, 0, 0.7729]], "relaxed_in": "r²SCAN+rVV10", "starting_structure": "a calculated one from the Open Quantum Materials Database"}, "ground_state": {"method": "r²SCAN+rVV10", "program": "our DFT code", "energy_above_hull_meV_per_atom": 60, "magnetic_order": "antiferromagnetic"}, "notes_on_the_results": {"notes": ["The remaining notes are on the crystal's structure and ground state.", "In its magnetic order, a distortion shifts atoms by up to 0.01 Å, which is averaged out in the structure that is given."]}, "run_times": {"this_property": ["Our DFT code, r²SCAN+rVV10 single point with Bader charges (36 atoms, 192 k-points, spin-polarised): 2.0 min on 16 vCPUs (Intel Xeon)."]}}